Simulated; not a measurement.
{"material": "amorphous SiO₂/largely crystalline HfO₂ with an oxide layer of 50% Ca and 50% Ga", "family": "dipole layers between amorphous silica and largely crystalline hafnia", "design": {"dopant": "Ca", "codopant": "Ga", "share": 50}, "added_cations_1e14_per_cm2": {"Ca": 3.63, "Ga": 3.63}, "method": "Learned potentials made this structure. NEP89 quenched the two films, and PET-MAD relaxed them, and then, with every mass set to 25 u, melted the middle of the stack at 5000 K, held it at 3200 K for 4.5 ps, cooled it to 1400 K in 9 ps and then to 100 K, and relaxed it. r²SCAN at 500 eV (PAW, Γ point, dipole correction) then relaxed it for up to 12 steps, towards 0.12 eV/Å. Atoms tagged 0 stayed where the potentials put them, and those tagged 2 moved as one body. The undoped stacks' and crystalline oxides' values were calculated beforehand in the DFT code, with the same PAW files. A threshold shift is the vacuum step of a blank, which is the same stack with a layer of HfO₂, less this stack's.", "check_against_measurements": "This method missed its check: for six elements, differences between mean shifts were 0.32 V off, where 0.25 was allowed and predicting no change gives 0.44. That supports a large change's direction, and not its size. The other quantities are unchecked. No measured shift was compared for Ca. No measured shift was compared for Ga.", "limits": "There is no silicon channel, gate metal or fixed charge, and the layer was put at the interface by hand. The potentials have no explicit long-range electrostatics. PET-MAD's energies favour large dipoles more than r²SCAN's do, so it probably exaggerates differences between layers. The slab's free faces can set its gap. The melt's height is fixed by an assumed volume for each oxide, which the added thickness mostly repeats.", "note": "This is one small glass. Its step scatters from glass to glass by 0.6 to 1.2 V, depending on the layer, so only the mean of many is a prediction. A state's shares are as the DFT code divides it among the atoms, and another division would give other shares.", "zero_of_the_shifts": "The blank only adds HfO₂ to HfO₂, which should shift nothing, yet its vacuum step lies 0.26 ± 0.05 V from that of the stack with no layer, for an unknown cause. So the zero of these shifts is unsure by about that much, and those from the blank were mostly more negative than the measured ones.", "threshold_shift_of_all_cells_V": {"mean": -0.454, "standard_error": 0.081, "cells": 127, "mean_from_the_stack_with_no_layer": -0.193}, "r2SCAN": {"vacuum_step_hafnia_less_silica_eV": -0.861, "slab_gap_eV": 4.042, "highest_filled_state_shares": {"O": 0.96, "Si": 0.0, "Hf": 0.04, "Ca": 0.0, "Ga": 0.0}, "lowest_empty_state_shares": {"O": 0.56, "Si": 0.04, "Hf": 0.21, "Ca": 0.05, "Ga": 0.14}, "threshold_shift_V": -0.639, "largest_force_left_eV_per_angstrom": 0.115, "dopants": {"Ca": {"effective_coordination_number": 4.31, "oxygen_bond_angstrom": 2.333, "share_of_its_oxygens_on_Si": 0.8, "share_of_its_oxygens_on_Hf": 0.4}, "Ga": {"effective_coordination_number": 4.57, "oxygen_bond_angstrom": 1.924, "share_of_its_oxygens_on_Si": 0.24, "share_of_its_oxygens_on_Hf": 0.76}}, "Si_O_Si_bridges": 40, "oxygens_on_one_Si": 16, "O_O_bonds": 0}, "structure_from_the_learned_potentials": {"cell_angstrom": [10.5, 10.5, 29.0], "elements": "O Si O O O O Si O O O Si O O O Si O O Si O Si O Si O O O Si O Si Si O Si Si O O O O Si O O O O O Si O O O O O Si Si Si Si O O O O O O O O Si O O Si Si Si O O Si O Si O O Hf O Hf Hf Hf Hf O Hf O Hf Hf O O Hf O Hf O Hf O Hf O O Hf O O O Hf O Hf O O O O O O O O O O Hf O O O O O O O O O O O Hf Hf Hf O Hf O O Hf O O O O Hf O Hf O Hf O O O O Ca Ca Ca Ga O O Ga O O Ga O Ca O Ga O O O", "tags": "010100001001101001000101011101000010001111011110110101011011111010010011112211221221121212112222111112212221122121222111122212211112121112222121111111111111111111", "positions_angstrom": [[2.121, 7.28, 5.424], [6.527, 8.775, 10.079], [10.264, 1.556, 8.159], [3.349, 6.305, 11.887], [2.691, 8.242, 7.914], [8.355, 8.876, 6.979], [4.831, 10.38, 6.308], [0.05, 10.174, 6.199], [7.146, 7.643, 15.603], [6.27, 8.581, 8.547], [0.687, 0.964, 6.936], [8.932, 3.373, 14.645], [1.512, 2.626, 10.039], [10.127, 7.461, 5.796], [10.374, 0.841, 12.878], [0.096, 8.623, 8.211], [5.405, 4.219, 6.574], [6.131, 5.844, 10.194], [1.073, 3.748, 7.764], [0.381, 2.865, 8.919], [3.674, 9.359, 5.73], [8.766, 4.583, 13.568], [3.021, 3.514, 5.901], [8.111, 8.946, 10.32], [0.8, 4.905, 5.44], [4.62, 5.751, 12.727], [4.859, 5.584, 16.98], [2.35, 1.151, 17.261], [0.868, 6.426, 6.008], [10.036, 5.683, 13.811], [1.425, 3.586, 6.189], [3.498, 0.993, 8.531], [4.831, 1.484, 5.834], [4.603, 10.494, 7.9], [7.132, 2.888, 10.231], [6.742, 6.724, 6.817], [9.913, 8.779, 6.749], [4.023, 2.496, 8.133], [3.519, 0.87, 10.114], [1.301, 4.751, 11.571], [7.344, 9.487, 12.801], [8.738, 4.134, 12.036], [6.857, 8.356, 7.061], [5.442, 5.012, 11.457], [1.123, 7.264, 12.584], [9.657, 3.671, 9.615], [5.963, 7.387, 10.707], [1.055, 6.288, 7.627], [1.799, 6.306, 11.468], [10.226, 7.316, 13.4], [1.317, 7.613, 8.517], [8.67, 9.133, 11.811], [0.813, 2.128, 5.786], [9.824, 10.259, 11.741], [2.126, 0.716, 7.678], [2.861, 2.626, 12.324], [3.601, 1.291, 16.163], [6.137, 9.443, 6.065], [7.68, 5.438, 10.03], [1.532, 7.09, 10.052], [6.072, 10.465, 12.331], [9.14, 0.847, 13.913], [2.599, 2.183, 18.484], [5.452, 5.758, 7.188], [8.283, 3.939, 10.456], [3.242, 7.932, 6.396], [4.287, 6.706, 6.581], [5.872, 10.116, 10.749], [4.372, 2.923, 6.59], [5.309, 5.519, 8.794], [1.5, 3.11, 11.591], [9.094, 7.67, 12.311], [0.804, 4.629, 19.952], [7.687, 0.683, 17.99], [2.516, 3.432, 21.555], [4.266, 4.846, 22.04], [7.405, 1.698, 14.66], [8.96, 3.053, 19.414], [4.266, 10.093, 22.054], [6.02, 5.958, 21.76], [8.286, 7.239, 17.139], [9.515, 3.428, 21.559], [0.766, 4.843, 22.04], [6.194, 5.466, 18.813], [2.302, 5.12, 17.861], [2.516, 0.706, 21.758], [9.505, 9.199, 19.453], [4.265, 8.719, 23.526], [5.799, 8.588, 14.537], [7.762, 3.47, 23.513], [2.666, 3.885, 19.398], [5.894, 10.161, 17.952], [9.517, 2.177, 23.142], [2.515, 8.68, 21.57], [4.262, 3.474, 23.511], [0.767, 10.091, 22.054], [4.22, 7.741, 18.795], [6.816, 7.358, 18.724], [0.826, 9.793, 19.937], [3.331, 6.885, 17.063], [4.368, 8.598, 15.938], [7.768, 4.844, 22.044], [0.766, 6.278, 23.571], [9.968, 3.774, 17.857], [4.267, 1.035, 23.571], [6.013, 3.433, 21.556], [6.014, 8.681, 21.571], [6.287, 0.093, 15.334], [6.187, 3.087, 15.413], [0.767, 1.034, 23.572], [0.769, 3.472, 23.511], [1.19, 0.25, 13.571], [2.516, 7.425, 23.15], [7.778, 4.76, 19.869], [7.772, 6.277, 23.574], [9.516, 0.7, 21.763], [6.018, 0.706, 21.76], [7.61, 9.833, 19.865], [9.539, 7.228, 18.996], [5.311, 6.983, 13.513], [1.052, 3.787, 15.367], [9.517, 5.956, 21.756], [9.514, 8.677, 21.569], [4.266, 6.279, 23.57], [2.666, 8.983, 19.413], [7.765, 10.091, 22.056], [6.016, 2.182, 23.141], [8.875, 9.274, 17.469], [6.112, 5.014, 15.399], [2.602, 10.116, 17.723], [4.425, 4.743, 19.786], [2.517, 2.182, 23.14], [4.305, 9.961, 20.019], [2.515, 5.958, 21.755], [9.373, 1.064, 19.062], [4.787, 9.854, 13.101], [0.425, 5.889, 18.389], [7.766, 1.032, 23.576], [9.518, 7.424, 23.15], [0.766, 8.719, 23.526], [6.018, 7.427, 23.151], [7.345, 5.338, 17.121], [7.762, 8.718, 23.527], [1.676, 7.512, 18.298], [10.003, 6.171, 16.612], [3.059, 2.991, 14.601], [10.26, 10.131, 15.625], [5.088, 2.631, 10.786], [0.759, 5.572, 15.343], [0.915, 1.378, 16.55], [4.467, 4.682, 13.943], [10.146, 2.835, 16.221], [2.245, 6.555, 15.453], [8.637, 1.477, 16.354], [5.803, 8.888, 19.439], [6.351, 1.486, 12.753], [2.852, 0.089, 12.093], [7.428, 5.357, 13.964], [4.738, 10.36, 16.558], [7.242, 2.477, 18.634], [0.231, 2.304, 12.244], [10.182, 8.168, 14.705]]}, "structure_after_r2SCAN": {"cell_angstrom": [10.5, 10.5, 29.0], "elements": "O Si O O O O Si O O O Si O O O Si O O Si O Si O Si O O O Si O Si Si O Si Si O O O O Si O O O O O Si O O O O O Si Si Si Si O O O O O O O O Si O O Si Si Si O O Si O Si O O Hf O Hf Hf Hf Hf O Hf O Hf Hf O O Hf O Hf O Hf O Hf O O Hf O O O Hf O Hf O O O O O O O O O O Hf O O O O O O O O O O O Hf Hf Hf O Hf O O Hf O O O O Hf O Hf O Hf O O O O Ca Ca Ca Ga O O Ga O O Ga O Ca O Ga O O O", "tags": "010100001001101001000101011101000010001111011110110101011011111010010011112211221221121212112222111112212221122121222111122212211112121112222121111111111111111111", "positions_angstrom": [[2.121, 7.28, 5.424], [6.548, 8.781, 10.07], [10.264, 1.556, 8.159], [3.355, 6.3, 11.851], [2.691, 8.242, 7.914], [8.355, 8.876, 6.979], [4.831, 10.38, 6.308], [0.05, 10.174, 6.199], [7.145, 7.66, 15.55], [6.27, 8.581, 8.547], [0.687, 0.964, 6.936], [8.921, 3.38, 14.601], [1.515, 2.619, 10.028], [10.127, 7.461, 5.796], [10.375, 0.844, 12.857], [0.096, 8.623, 8.211], [5.405, 4.219, 6.574], [6.144, 5.852, 10.182], [1.073, 3.748, 7.764], [0.381, 2.865, 8.919], [3.674, 9.359, 5.73], [8.756, 4.591, 13.529], [3.021, 3.514, 5.901], [8.134, 8.957, 10.283], [0.8, 4.905, 5.44], [4.626, 5.767, 12.702], [4.851, 5.584, 16.919], [2.339, 1.155, 17.21], [0.868, 6.426, 6.008], [10.036, 5.672, 13.768], [1.425, 3.586, 6.189], [3.498, 0.993, 8.531], [4.831, 1.484, 5.834], [4.603, 10.494, 7.9], [7.117, 2.906, 10.191], [6.742, 6.724, 6.817], [9.913, 8.779, 6.749], [4.023, 2.496, 8.133], [3.518, 0.862, 10.111], [1.303, 4.75, 11.551], [7.36, 9.508, 12.758], [8.722, 4.127, 12.001], [6.857, 8.356, 7.061], [5.459, 5.024, 11.445], [1.126, 7.261, 12.569], [9.654, 3.678, 9.596], [5.996, 7.393, 10.704], [1.055, 6.288, 7.627], [1.8, 6.305, 11.454], [10.218, 7.304, 13.368], [1.317, 7.613, 8.517], [8.685, 9.138, 11.779], [0.813, 2.128, 5.786], [9.846, 10.255, 11.717], [2.126, 0.716, 7.678], [2.874, 2.632, 12.297], [3.58, 1.303, 16.103], [6.137, 9.443, 6.065], [7.691, 5.45, 9.997], [1.533, 7.101, 10.047], [6.082, 10.474, 12.29], [9.129, 0.853, 13.869], [2.592, 2.183, 18.43], [5.452, 5.758, 7.188], [8.275, 3.947, 10.424], [3.242, 7.932, 6.396], [4.287, 6.706, 6.581], [5.893, 10.131, 10.709], [4.372, 2.923, 6.59], [5.309, 5.519, 8.794], [1.508, 3.111, 11.578], [9.1, 7.671, 12.271], [0.803, 4.645, 19.885], [7.662, 0.697, 17.952], [2.506, 3.452, 21.488], [4.256, 4.866, 21.974], [7.392, 1.707, 14.622], [8.94, 3.07, 19.358], [4.256, 10.113, 21.987], [6.01, 5.978, 21.693], [8.292, 7.243, 17.083], [9.505, 3.448, 21.492], [0.756, 4.863, 21.974], [6.171, 5.49, 18.756], [2.296, 5.118, 17.802], [2.506, 0.726, 21.691], [9.494, 9.216, 19.394], [4.255, 8.739, 23.459], [5.794, 8.61, 14.508], [7.752, 3.49, 23.446], [2.66, 3.885, 19.338], [5.881, 10.155, 17.884], [9.507, 2.197, 23.076], [2.505, 8.7, 21.504], [4.252, 3.494, 23.444], [0.757, 10.111, 21.987], [4.224, 7.731, 18.737], [6.824, 7.371, 18.656], [0.818, 9.804, 19.863], [3.325, 6.881, 17.009], [4.351, 8.597, 15.884], [7.758, 4.864, 21.977], [0.756, 6.298, 23.504], [9.959, 3.77, 17.802], [4.257, 1.055, 23.504], [6.003, 3.453, 21.49], [6.004, 8.701, 21.504], [6.259, 0.115, 15.285], [6.182, 3.097, 15.368], [0.757, 1.054, 23.506], [0.759, 3.492, 23.444], [1.185, 0.253, 13.558], [2.506, 7.445, 23.083], [7.765, 4.784, 19.8], [7.762, 6.297, 23.507], [9.506, 0.72, 21.696], [6.008, 0.726, 21.693], [7.591, 9.847, 19.796], [9.555, 7.247, 18.925], [5.302, 7.008, 13.48], [1.051, 3.759, 15.316], [9.507, 5.976, 21.689], [9.504, 8.697, 21.502], [4.256, 6.299, 23.503], [2.653, 8.983, 19.363], [7.755, 10.111, 21.989], [6.006, 2.202, 23.074], [8.861, 9.285, 17.407], [6.123, 5.021, 15.369], [2.628, 10.121, 17.66], [4.406, 4.757, 19.718], [2.507, 2.202, 23.073], [4.291, 9.964, 19.949], [2.505, 5.978, 21.688], [9.346, 1.081, 19.015], [4.794, 9.861, 13.048], [0.424, 5.895, 18.333], [7.756, 1.052, 23.509], [9.508, 7.444, 23.083], [0.756, 8.739, 23.459], [6.008, 7.447, 23.085], [7.345, 5.35, 17.068], [7.752, 8.738, 23.46], [1.69, 7.516, 18.233], [10.009, 6.154, 16.556], [3.084, 3.003, 14.571], [10.248, 10.123, 15.588], [5.087, 2.636, 10.807], [0.771, 5.545, 15.3], [0.894, 1.366, 16.521], [4.471, 4.696, 13.907], [10.135, 2.826, 16.174], [2.25, 6.539, 15.387], [8.619, 1.472, 16.305], [5.787, 8.891, 19.373], [6.34, 1.499, 12.709], [2.835, 0.054, 12.079], [7.428, 5.38, 13.924], [4.697, 10.363, 16.522], [7.223, 2.493, 18.576], [0.237, 2.304, 12.221], [10.154, 8.157, 14.671]]}, "run_times": ["melt and quench of 2 cells with the learned potential PET-MAD, 64 runs (162 atoms): 1,924 to 5,153 s each on 4 vCPUs (AMD EPYC, Intel Xeon).", "r²SCAN relaxation, 127 runs (162 atoms): 104 to 951 s each on 16 vCPUs (AMD EPYC, Intel Xeon).", "HSE06 single point, 4 runs (162 atoms): 453 to 1,264 s each on 16 vCPUs (AMD EPYC, Intel Xeon)."]}